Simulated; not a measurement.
{"formula": "HoCd", "space_group": "Pm-3m", "property": "plasma frequency and Fermi velocity", "method": {"name": "r²SCAN", "program": "Our DFT code and BoltzTraP2 26.3.1", "known_error": "In our tests on 28 metals, its plasma frequencies missed the measured ones by 13% in the median and were mostly too high, most of all in the magnets Fe and FeSn, at 1.7 and 2.6 times the measured."}, "notes": ["BoltzTraP2 interpolated the bands from 891 irreducible k-points. The sums over the Fermi surface are at 300 K, without spin–orbit coupling. The plasma frequency is Drude's, unscreened. All electrons are taken to have one mean free path λ, which isn't calculated. Correlations that make electrons heavier are left out.", "The remaining notes are on the crystal's structure and ground state.", "Ho is calculated as trivalent, with its 4f electrons held in the core, so their moment and levels are left out. Its PAW file is pslibrary's, regenerated with an added f projector that was set by agreement with VASP."], "structure": {"cell": {"a": 3.702}, "sites": [["Ho", "1a", 0, 0, 0], ["Cd", "1b", 0.5, 0.5, 0.5]], "relaxed_in": "r²SCAN", "starting_structure": "a calculated one from the Materials Project"}, "values": {"plasma_frequency_eV": 4.44, "rms_fermi_velocity_1e5_m_per_s": 4.9, "resistivity_times_mean_free_path_1e-16_ohm_m2": 12.7}, "ground_state": {"method": "r²SCAN", "program": "our DFT code", "energy_above_hull_meV_per_atom": 0, "magnetic_order_without_4f_moments": "none"}, "run_times": {"this_property": ["Our DFT code, r²SCAN single point with band energies, 7 runs (2 atoms, 864 k-points): from 4 s (bands at 70 k-points) to 11 s (bands at 891 k-points) on 4 vCPUs (AMD EPYC), summing to 48 s.", "BoltzTraP2, band interpolation and Boltzmann transport, 4 runs (2 atoms, 3 bands): from 6 s (70 irreducible k-points) to 11 s (891 irreducible k-points) on 4 vCPUs (AMD EPYC), summing to 30 s.", "Together these used 5.2 vCPU-minutes."]}}